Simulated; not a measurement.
{"formula": "LaCuO2", "space_group": "R-3m", "property": "the optical frequencies, with the atoms that move in each", "method": {"name": "lattice dynamics at Γ, starting from the crystal as relaxed in r²SCANh", "program": "our DFT code", "run_in": "r²SCANh", "as_run": ["Our DFT code calculated the vibrations at Γ by perturbation theory in r²SCANh, for the relaxed crystal."], "in_general": "The harmonic frequencies at the zone centre of the primitive cell are calculated in the ground state's own method and magnetic order, for a metal or an insulator. They leave out the longitudinal shift, anharmonicity and the rest of the zone, so they can't show that a crystal is stable. Against 15 or more crystals' measurements, r²SCAN's and HSE06's highest frequency was typically 2 or 3% off, more if soft. Our DFT code gives the force constants, or VASP the forces on displaced atoms, from which our own scripts take them. The scripts impose the crystal's symmetry and the acoustic sum rule, and find the modes."}, "notes": ["Our DFT code calculated the vibrations at Γ by perturbation theory in r²SCANh, for the relaxed crystal."], "values": {"lowest_optical_vibration_at_Γ_in_cm⁻¹": 117, "highest_vibration_at_Γ_without_the_longitudinal_shift_in_cm⁻¹": 657}, "structure": {"cell": {"a": 3.844, "c": 16.915}, "sites": [["La", "3a", 0, 0, 0], ["Cu", "3b", 0, 0, 0.5], ["O", "6c", 0, 0, 0.3939]], "relaxed_in": "r²SCANh", "starting_structure": "a measured one from the Crystallography Open Database"}, "notes_on_the_results": {"notes": ["Optical vibrations at Γ in cm⁻¹, each with the element that has the largest share of its kinetic energy: 117 (×2, 67% Cu), 200 (43% Cu), 285 (×2, 86% O), 307 (×2, 100% O), 622 (70% O), 657 (100% O). In a polar crystal these are the transverse frequencies.", "Each element's frequency in cm⁻¹, if one of its atoms moved in every primitive cell, all in step, with the other atoms held, as a root mean square over sites and directions: La 113, Cu 231 and O 416. That leaves out the forces between an atom and its own copies, the nearest 3.8 Å away, so an atom that moved alone could be far faster. The root mean square of all the frequencies at Γ, with the three acoustic ones as zero, is 321 cm⁻¹."]}, "run_times": {"this_calculation": ["Our DFT code, r²SCANh DFPT Γ-point phonons with their ground state (4 atoms, 196 k-points): 99 s on 16 vCPUs (AMD EPYC)."]}}